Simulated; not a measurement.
{"formula": "NiTe2", "space_group": "Pa-3", "property": "electric field gradients and quadrupole couplings", "method": {"name": "r²SCAN", "program": "our DFT code", "known_error": "In our tests on 74 crystals, none a known magnet or with a U, 83 quadrupole couplings lay typically 10% from the measured ones, but small ones can be far off, and in four salts with nearly degenerate d orbitals Fe's Mössbauer splittings were mostly 1.6 to 3 times too large."}, "notes": ["The gradients are for atoms at rest. Vzz is the tensor's principal value of largest size. A coupling is the size of eQVzz/h, for the isotope's tabulated quadrupole moment Q (Stone, IAEA, INDC(NDS)-0833, 2021).", "Spin–orbit coupling is left out, which can move the gradients at and beside Te. In our tests it moved some heavy elements' by next to nothing, and Bi's in Bi₂Se₃ by over half.", "The gradient at Ni is less sure than the known error says. In our repeats of gradients over 0.3 × 10²¹ V/m² that passed our other checks, our DFT code's and VASP's sizes differed by over a quarter at 17 of 48 sites of Ni and 12 of 44 of Ir, against 4% of all others.", "The gradients are those of the magnetic state, whose order, uneven filling of the orbitals or slight distortion can give a site a gradient or an asymmetry that the structure's symmetry forbids. Where it makes a site's atoms differ, the largest is given. An NQR line leaves out the hyperfine field of that order, which would split it.", "The remaining notes are on the crystal's structure and ground state.", "A real form can lie above another if it is made at high pressure or temperature. DFT can also misrank two forms, as r²SCAN puts rutile above anatase, and hcp Co above bcc."], "caution": "Some of these results are doubtful; see the notes after them.", "values": {"sites": {"Ni": {"Vzz_1e21_V_per_m2": -1.31, "asymmetry": 0.52, "Vzz_axis": "at 51° to its shortest bond (to Te)", "isotope": "61Ni", "quadrupole_coupling_size_MHz": 5.12, "highest_NQR_line_MHz": 2.67}, "Te": {"Vzz_1e21_V_per_m2": 34.9, "asymmetry": 0.05}}}, "structure": {"cell": {"a": 6.47}, "sites": [["Ni", "4a", 0, 0, 0], ["Te", "8c", 0.3726, 0.3726, 0.3726]], "relaxed_in": "r²SCAN", "starting_structure": "a calculated one from the Materials Project"}, "ground_state": {"method": "r²SCAN", "program": "our DFT code", "energy_above_hull_meV_per_atom": 63, "magnetic_order": "antiferromagnetic"}, "notes_on_the_results": {"notes": ["By Löwdin's projections, Ni's d orbitals hold 8.80 electrons, and dxy + dx²−y² − (dxz + dyz)/2 − dz² is −0.05, with z along the axis of Vzz. These counts move charge from anions to cations, so they compare only between sites with like neighbours, and to about 0.03 electron. A positive imbalance makes Vzz more positive, but uneven p orbitals, which aren't counted, often outweigh it.", "At Te, a coarser mesh of k-points may change the gradient by up to a quarter, or by 0.04 × 10²¹ V/m² where it is small.", "The remaining notes are on the crystal's structure and ground state.", "The crystal lies 63 meV per atom above another structure of this formula, a measured one (COD 1539163) in space group P-3m1.", "Only some starts reach its moments, and DFT often gives such a metal moments that the real one lacks, so this one's may not be real.", "In its magnetic order, a distortion strains the crystal by up to 0.5%, which is averaged out in the structure that is given."]}, "run_times": {"this_property": ["Our DFT code, r²SCAN single point with electric field gradients, 2 runs (12 atoms, spin-polarised): 82 s (320 k-points) and 2.1 min (686 k-points) on 16 vCPUs (AMD EPYC).", "Our DFT code, r²SCAN single point (12 atoms, 320 k-points, spin-polarised): 80 s on 16 vCPUs (AMD EPYC).", "Together these used 77 vCPU-minutes."]}}